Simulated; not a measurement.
{"formula": "ZnMoTeO6", "space_group": "P2_12_12", "property": "point defect", "of": {"defect": "Li on Zn's site"}, "method": {"name": "r²SCAN+rVV10 supercell at one k-point, searched from several starting structures in PBEsol, corrected for its size, and set against HSE06's band edges", "program": "VASP 6.6.1, with our DFT code for the band edges and the permittivity, and pydefect 0.10.1 for the correction", "known_error": "Twenty-four acceptors' levels were 0.26 eV from measured ones on average, and mostly too deep; formation energies were 0.5 eV off for Schottky and Frenkel pairs, nearly all in halides, and a like calculation of neutral oxygen vacancies was 0.8 eV off."}, "notes": ["Charges from +1 to −1 were calculated, in a supercell of 72 atoms whose images lie 10.3 Å apart. There, at one mean-value k-point, away from Γ, VASP relaxed eleven defect structures with PBEsol, and then, with r²SCAN+rVV10, the best at each charge that the defect held. A relaxation stops, often at its first step in the second functional, once it is predicted to gain under 4 meV more in the first or 8 meV in the second, and that gain is counted. One that runs out of steps may have up to 50 meV left. The size correction (after Kumagai and Oba) uses a static permittivity of 7 to 23 by axis.", "Only the nearest neighbours are listed, so longer bonds may be left out.", "The remaining notes are on the crystal's structure and ground state.", "In a wide-gap oxide of Ti, V, Nb, Ta, Mo or W, the gap in r²SCAN+rVV10 is typically 0 to 15% below the measured edge of absorption, by our tests."], "caution": "Some of these results are doubtful; see the notes after them.", "structure": {"cell": {"a": 5.019, "b": 5.241, "c": 8.812}, "sites": [["Zn", "2a", 0, 0, 0.0237], ["Mo", "2b", 0, 0.5, 0.6892], ["Te", "2b", 0, 0.5, 0.2478], ["O", "4c", 0.1523, 0.2845, 0.5721], ["O", "4c", 0.2238, 0.6745, 0.1072], ["O", "4c", 0.2367, 0.1772, 0.2068]], "relaxed_in": "r²SCAN+rVV10", "starting_structure": "a measured one from the Crystallography Open Database"}, "values": {"stable_charges": null, "transition_levels": null, "formation_energy_with_fermi_level_at_valence_band_top_eV": null, "formation_energy_with_fermi_level_in_mid_gap_eV": null}, "ground_state": {"method": "r²SCAN+rVV10", "program": "our DFT code", "energy_above_hull_meV_per_atom": 13, "magnetic_order": "none"}, "notes_on_the_results": {"notes": ["The band edges are HSE06's, by our DFT code, 4.1 eV apart. Aligned by the mean electrostatic potential, HSE06's valence-band top lies 0.55 eV below r²SCAN+rVV10's, and its conduction-band bottom 0.33 eV above r²SCAN+rVV10's, whose gap is 3.25 eV with the supercell's settings. These values leave out spin–orbit coupling, which narrows the ground state's gap by 0.03 eV. Unless it is said below, a deep level stays put while those edges move, so its depth changes by that edge's shift.", "The defect's levels aren't settled, since at a charge of +1 the whole cell rearranged. Started from the same rearrangement, the perfect supercell gains nothing that matters in PBEsol, so the rearrangement is the defect's own, and reaches too far for this cell.", "The study goes on without counting those runs of the defect, so none of the numbers below is settled. As the Fermi level rises through the gap, the defect's charge goes from 0 to −1. (0/−1) lies 0.79 eV above the valence-band top and 3.34 eV below the conduction-band bottom: its hole traps itself on and around one Te (one with 4 O neighbours). That comes from the closed shell's own orbital, counted from the band edge, which avoids the self-interaction that spreads such a carrier. This level moves with that edge, so HSE06's shift is no part of its depth. In our tests a carrier that spreads this far over its neighbours came out 0.2 to 0.3 eV too deep in a cell of the usual size. A missing state could only deepen the acceptor level.", "At a charge of −1, it has 6 O at 2.08 to 2.27 Å, where Zn had 6 O at 2.02 to 2.21 Å. At a charge of 0 the defect has the trapped hole. 26% of its orbital is on one Te, with 28% in all on three O nearby. The Te's 4 bonds to O, of 1.88 to 2.13 Å, shorten by between 0.02 and 0.09 Å. Farther out, two O at 2.77 to 2.83 Å move most, by 0.23 Å inwards.", "Formation energy, not settled: 0.32 eV with the Fermi level in mid-gap (1.60 eV at the valence-band top and −1.74 eV at the conduction-band bottom), under the conditions of growth that favour the defect most, with chemical potentials, counted from the elements at 0 K, of −3.39 eV for Li and −2.63 eV for Zn, in equilibrium with O₂ gas at 1000 K and 1 bar, solid ZnMoO₄ from the Materials Project and solid Li₂Mo₂O₇ (structure by analogy). Where the energy is below zero, the defect would form until it had moved the Fermi level. These energies put the crystal 13 meV per atom above its competing phases of other formulas, which is within the functional's error, so it is taken as level with them, which narrows the chemical potentials' range or fixes them.", "At a charge of 0 the defect can capture an electron from the conduction-band bottom, which frees 3.34 eV. Its luminescence isn't settled, since its levels aren't, so these numbers are only for information. The atoms then move, by 2.7 amu^½ Å in mass-weighted distance, and give 0.78 eV to phonons, so the emission peaks at 2.56 eV. Of that relaxation, 0.27 eV is the correction for the cell's size, mostly for the ions' polarisation beyond it. The motion and its forces are only those within the cell. By the forces that set off that motion, the phonons' mean energy is 70 meV, and so the Huang–Rhys factor is 11. That makes the band 0.55 eV wide at half its height in the cold, and 0.59 eV at 300 K. The two states' parabolas cross 2.1 eV up, which is the classical barrier to capture without light. Any error in HSE06's gap passes into these energies.", "At a charge of +1 at least one starting structure didn't settle, or rearranged the whole cell, and is left out.", "These further numbers aren't settled. Another state at a charge of +1 isn't counted, since the whole cell rearranged. If it is counted, then by r²SCAN+rVV10's own states, at +1, 0 and −1, without the trapped one, (+1/−1) lies 1.15 eV above the valence-band top."]}, "run_times": {"this_property": ["Our DFT code, r²SCAN single point, 2 runs (18 atoms): 11 s (48 k-points) and 30 s (150 k-points) on 4 vCPUs (Intel Xeon 6975P-C).", "Our DFT code, r²SCAN single point with band energies (18 atoms, 48 k-points, bands at 71 k-points): 10 s on 16 vCPUs (AMD EPYC).", "Our DFT code, r²SCAN single point with band energies, 3 runs (18 atoms): from 12 s (48 k-points, bands at 17 k-points) to 40 s (48 k-points, bands at 46 k-points) on 4 vCPUs (Intel Xeon), summing to 71 s.", "Our DFT code, HSE06 single point with band energies (18 atoms, 24 k-points, bands at 7 k-points): 1.7 min on 16 vCPUs (AMD EPYC).", "Our DFT code, r²SCAN DFPT Γ-point phonons, permittivity and Born charges with their ground state (18 atoms, 48 k-points, further k-points of its own for the field's response): 4.5 min on 4 vCPUs (Intel Xeon Platinum 8488C).", "pydefect, finite-size charge corrections, 19 runs: 2 to 3 s each on 4 vCPUs, summing to 41 s.", "Its runs, timed or not, include those on the perfect crystal, and any on an element, but not those behind its hull of competing phases."]}}